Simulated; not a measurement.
{"material": "amorphous SiO₂/largely crystalline HfO₂ with an oxide layer of 50% Ba and 50% W", "family": "dipole layers between amorphous silica and largely crystalline hafnia", "design": {"dopant": "Ba", "codopant": "W", "share": 50}, "added_cations_1e14_per_cm2": {"Ba": 3.63, "W": 3.63}, "method": "Learned potentials made this structure. NEP89 quenched the two films, and PET-MAD relaxed them, and then, with every mass set to 25 u, melted the middle of the stack at 5000 K, held it at 3200 K for 4.5 ps, cooled it to 1400 K in 9 ps and then to 100 K, and relaxed it. r²SCAN at 500 eV (PAW, Γ point, dipole correction) then relaxed it for up to 12 steps, towards 0.12 eV/Å. Atoms tagged 0 stayed where the potentials put them, and those tagged 2 moved as one body. The undoped stacks' and crystalline oxides' values were calculated beforehand in the DFT code, with the same PAW files. A threshold shift is the vacuum step of a blank, which is the same stack with a layer of HfO₂, less this stack's.", "check_against_measurements": "This method missed its check: for six elements, differences between mean shifts were 0.32 V off, where 0.25 was allowed and predicting no change gives 0.44. That supports a large change's direction, and not its size. The other quantities are unchecked. No measured shift was compared for Ba. No measured shift was compared for W.", "limits": "There is no silicon channel, gate metal or fixed charge, and the layer was put at the interface by hand. The potentials have no explicit long-range electrostatics. PET-MAD's energies favour large dipoles more than r²SCAN's do, so it probably exaggerates differences between layers. The slab's free faces can set its gap. The melt's height is fixed by an assumed volume for each oxide, which the added thickness mostly repeats.", "note": "This is one small glass. Its step scatters from glass to glass by 0.6 to 1.2 V, depending on the layer, so only the mean of many is a prediction. A state's shares are as the DFT code divides it among the atoms, and another division would give other shares.", "zero_of_the_shifts": "The blank only adds HfO₂ to HfO₂, which should shift nothing, yet its vacuum step lies 0.26 ± 0.05 V from that of the stack with no layer, for an unknown cause. So the zero of these shifts is unsure by about that much, and those from the blank were mostly more negative than the measured ones.", "threshold_shift_of_all_cells_V": {"mean": -0.804, "standard_error": 0.086, "cells": 128, "mean_from_the_stack_with_no_layer": -0.54}, "r2SCAN": {"vacuum_step_hafnia_less_silica_eV": -0.643, "slab_gap_eV": 4.161, "highest_filled_state_shares": {"O": 0.95, "Si": 0.0, "Hf": 0.05, "Ba": 0.0, "W": 0.0}, "lowest_empty_state_shares": {"O": 0.41, "Si": 0.0, "Hf": 0.06, "Ba": 0.02, "W": 0.51}, "threshold_shift_V": -1.017, "largest_force_left_eV_per_angstrom": 0.112, "dopants": {"Ba": {"effective_coordination_number": 6.47, "oxygen_bond_angstrom": 2.797, "share_of_its_oxygens_on_Si": 0.23, "share_of_its_oxygens_on_Hf": 0.32}, "W": {"effective_coordination_number": 4.09, "oxygen_bond_angstrom": 1.798, "share_of_its_oxygens_on_Si": 0.0, "share_of_its_oxygens_on_Hf": 0.44}}, "Si_O_Si_bridges": 47, "oxygens_on_one_Si": 2, "O_O_bonds": 0}, "structure_from_the_learned_potentials": {"cell_angstrom": [10.5, 10.5, 30.0], "elements": "O O O O O O Si O O O O Si O Si O O O O O O Si Si O O O Si O O Si Si O O Si O O O Si Si O O O Si O Si O Si O O O O O Si Si Si O O Si Si O Si O Si O Si O O O Si O O O Si O Hf Hf O O Hf O Hf Hf O O Hf O O Hf O O O O O Hf Hf Hf O O O O O O Hf O Hf O O O Hf O Hf O Hf Hf Hf O O Hf O O O O O O Hf O O O O O O O O Hf O O O Hf Hf O O Hf Hf O O O O Ba O O O O O O Ba Ba Ba O O O O W O W W O O W O", "tags": "011100101001001010101011100101000010110010110100011001110010010011011101122211221122222221111111222122221222111221111121211112221121122121222111111111111111111111111111", "positions_angstrom": [[5.513, 0.102, 5.435], [9.61, 0.57, 9.655], [10.456, 6.401, 12.057], [6.24, 7.052, 10.179], [1.048, 9.253, 6.198], [4.401, 6.578, 8.323], [4.319, 3.563, 9.536], [0.268, 1.223, 5.394], [5.729, 0.873, 12.712], [9.171, 1.807, 7.38], [7.974, 6.078, 5.266], [3.454, 2.482, 11.912], [6.774, 4.021, 6.244], [9.333, 6.546, 8.007], [8.11, 0.194, 11.876], [2.059, 8.61, 8.512], [9.658, 8.793, 11.108], [5.366, 3.629, 8.326], [9.311, 6.636, 9.629], [2.837, 3.448, 8.885], [5.118, 7.688, 9.225], [8.251, 4.642, 6.044], [4.384, 4.903, 10.483], [7.98, 6.956, 12.019], [3.836, 2.144, 19.169], [6.03, 10.327, 8.449], [4.247, 4.987, 6.281], [6.299, 0.092, 10.028], [10.263, 1.562, 8.532], [2.494, 8.76, 10.043], [8.074, 7.434, 7.453], [4.642, 2.486, 6.027], [9.298, 1.867, 5.76], [9.106, 3.44, 5.322], [0.155, 0.561, 12.109], [2.879, 0.58, 5.934], [6.49, 10.449, 11.676], [1.44, 6.18, 11.401], [4.71, 0.629, 7.908], [7.489, 8.835, 5.339], [1.743, 9.51, 13.513], [4.408, 0.924, 6.318], [1.722, 7.627, 10.831], [1.706, 0.048, 12.321], [7.22, 0.104, 7.395], [4.18, 5.198, 12.072], [5.75, 8.758, 8.212], [9.016, 5.047, 7.434], [2.831, 7.26, 6.378], [2.028, 3.055, 11.327], [2.148, 10.143, 10.78], [1.318, 0.357, 6.314], [1.547, 7.996, 7.105], [1.561, 3.62, 9.879], [2.686, 5.788, 12.373], [1.258, 5.179, 10.143], [7.268, 7.373, 6.019], [4.265, 6.544, 6.701], [6.146, 8.86, 12.107], [5.257, 3.793, 6.713], [1.049, 0.831, 7.851], [6.409, 7.292, 11.773], [5.643, 7.14, 6.059], [7.098, 10.354, 5.784], [4.425, 2.318, 10.596], [4.074, 8.468, 10.18], [0.276, 7.023, 7.387], [9.517, 10.426, 11.131], [5.374, 6.233, 12.528], [0.254, 2.911, 9.275], [8.124, 0.929, 5.122], [9.337, 7.194, 11.149], [0.462, 2.25, 19.182], [0.439, 1.863, 24.447], [0.439, 7.118, 24.446], [5.692, 3.016, 24.869], [3.945, 9.858, 19.353], [5.582, 3.534, 19.407], [9.193, 8.268, 24.87], [9.19, 9.703, 23.342], [0.414, 0.89, 20.734], [9.142, 9.926, 21.115], [2.184, 8.265, 24.872], [7.439, 7.119, 24.451], [7.438, 0.614, 22.861], [3.938, 0.614, 22.859], [2.189, 4.452, 23.349], [5.69, 8.267, 24.878], [9.19, 5.825, 24.819], [5.829, 1.989, 20.678], [5.514, 2.866, 17.429], [2.161, 7.266, 21.105], [5.655, 8.596, 19.419], [2.177, 8.704, 19.683], [7.483, 0.791, 20.724], [0.524, 7.493, 19.091], [7.442, 3.34, 23.054], [3.939, 5.865, 22.864], [0.442, 5.856, 22.866], [7.386, 4.496, 19.329], [0.441, 3.331, 23.057], [3.938, 7.116, 24.45], [5.686, 0.576, 24.816], [2.188, 9.701, 23.341], [9.261, 7.226, 20.967], [0.439, 8.58, 23.047], [2.192, 5.823, 24.82], [5.691, 4.456, 23.345], [7.545, 7.451, 19.231], [3.98, 0.792, 20.746], [2.454, 3.336, 17.375], [5.689, 9.704, 23.346], [9.193, 4.454, 23.348], [7.474, 6.054, 20.707], [5.649, 7.204, 20.867], [9.246, 4.712, 21.104], [2.144, 3.383, 19.564], [5.72, 9.965, 21.208], [2.187, 3.013, 24.877], [7.992, 1.823, 18.649], [3.94, 3.339, 23.06], [0.56, 4.771, 19.194], [2.202, 4.705, 21.197], [3.898, 6.091, 20.737], [3.899, 4.72, 19.208], [9.188, 0.573, 24.814], [3.94, 8.587, 23.061], [0.438, 0.606, 22.862], [5.615, 4.724, 21.189], [9.125, 2.014, 20.9], [7.438, 5.866, 22.866], [8.594, 4.499, 14.488], [9.256, 8.64, 19.439], [9.19, 3.015, 24.874], [5.687, 5.825, 24.818], [2.222, 9.98, 21.253], [7.44, 1.87, 24.443], [0.453, 6.106, 20.73], [7.438, 8.587, 23.06], [2.188, 0.571, 24.813], [3.938, 1.866, 24.445], [9.309, 3.495, 19.344], [2.193, 1.957, 21.024], [3.708, 7.394, 19.091], [0.507, 9.968, 19.323], [8.76, 1.321, 15.966], [6.584, 2.896, 14.733], [7.008, 7.93, 14.815], [2.882, 1.187, 12.704], [9.223, 4.057, 17.307], [0.858, 4.376, 15.353], [3.342, 0.496, 16.974], [8.977, 9.457, 17.341], [4.171, 10.102, 14.534], [9.599, 8.822, 14.686], [2.395, 5.934, 16.863], [4.089, 2.353, 15.236], [5.997, 5.429, 16.057], [5.77, 8.085, 17.415], [9.982, 6.653, 16.0], [3.81, 2.184, 16.98], [6.382, 0.285, 16.543], [9.735, 4.878, 15.781], [7.952, 0.501, 17.296], [7.292, 9.976, 19.171], [4.131, 7.425, 15.271], [5.799, 7.169, 15.874], [4.201, 3.704, 12.78]]}, "structure_after_r2SCAN": {"cell_angstrom": [10.5, 10.5, 30.0], "elements": "O O O O O O Si O O O O Si O Si O O O O O O Si Si O O O Si O O Si Si O O Si O O O Si Si O O O Si O Si O Si O O O O O Si Si Si O O Si Si O Si O Si O Si O O O Si O O O Si O Hf Hf O O Hf O Hf Hf O O Hf O O Hf O O O O O Hf Hf Hf O O O O O O Hf O Hf O O O Hf O Hf O Hf Hf Hf O O Hf O O O O O O Hf O O O O O O O O Hf O O O Hf Hf O O Hf Hf O O O O Ba O O O O O O Ba Ba Ba O O O O W O W W O O W O", "tags": "011100101001001010101011100101000010110010110100011001110010010011011101122211221122222221111111222122221222111221111121211112221121122121222111111111111111111111111111", "positions_angstrom": [[5.513, 0.102, 5.435], [9.644, 0.546, 9.648], [10.509, 6.409, 12.072], [6.27, 7.011, 10.142], [1.048, 9.253, 6.198], [4.401, 6.578, 8.323], [4.32, 3.538, 9.539], [0.268, 1.223, 5.394], [5.771, 0.792, 12.649], [9.171, 1.807, 7.38], [7.974, 6.078, 5.266], [3.456, 2.441, 11.923], [6.774, 4.021, 6.244], [9.333, 6.546, 8.007], [8.157, 0.199, 11.845], [2.059, 8.61, 8.512], [9.676, 8.768, 11.111], [5.366, 3.629, 8.326], [9.356, 6.618, 9.618], [2.837, 3.448, 8.885], [5.139, 7.674, 9.224], [8.251, 4.642, 6.044], [4.403, 4.874, 10.482], [8.03, 6.852, 11.957], [4.229, 1.492, 18.877], [6.03, 10.327, 8.449], [4.247, 4.987, 6.281], [6.343, 0.09, 10.002], [10.263, 1.562, 8.532], [2.522, 8.747, 10.03], [8.074, 7.434, 7.453], [4.642, 2.486, 6.027], [9.298, 1.867, 5.76], [9.106, 3.44, 5.322], [0.21, 0.521, 12.102], [2.879, 0.58, 5.934], [6.561, 10.4, 11.625], [1.482, 6.17, 11.393], [4.71, 0.629, 7.908], [7.489, 8.835, 5.339], [1.825, 9.357, 13.377], [4.408, 0.924, 6.318], [1.742, 7.609, 10.801], [1.756, 0.0, 12.286], [7.22, 0.104, 7.395], [4.212, 5.154, 12.07], [5.75, 8.758, 8.212], [9.016, 5.047, 7.434], [2.831, 7.26, 6.378], [2.029, 3.001, 11.322], [2.18, 10.144, 10.728], [1.318, 0.357, 6.314], [1.547, 7.996, 7.105], [1.565, 3.593, 9.889], [2.732, 5.793, 12.354], [1.269, 5.151, 10.162], [7.268, 7.373, 6.019], [4.265, 6.544, 6.701], [6.232, 8.808, 12.04], [5.257, 3.793, 6.713], [1.049, 0.831, 7.851], [6.472, 7.228, 11.739], [5.643, 7.14, 6.059], [7.098, 10.354, 5.784], [4.423, 2.293, 10.595], [4.1, 8.444, 10.194], [0.276, 7.023, 7.387], [9.567, 10.406, 11.129], [5.416, 6.196, 12.489], [0.249, 2.912, 9.27], [8.124, 0.929, 5.122], [9.384, 7.168, 11.133], [0.846, 1.584, 18.9], [0.829, 1.176, 24.154], [0.829, 6.431, 24.152], [6.082, 2.329, 24.575], [4.326, 9.208, 19.052], [5.973, 2.877, 19.134], [9.583, 7.581, 24.577], [9.58, 9.016, 23.048], [0.795, 0.216, 20.44], [9.53, 9.251, 20.821], [2.574, 7.578, 24.578], [7.829, 6.432, 24.157], [7.828, -0.073, 22.567], [4.328, -0.073, 22.565], [2.579, 3.765, 23.055], [6.08, 7.58, 24.584], [9.58, 5.138, 24.525], [6.22, 1.308, 20.377], [5.877, 2.31, 17.138], [2.545, 6.594, 20.818], [6.039, 7.925, 19.169], [2.568, 8.037, 19.405], [7.872, 0.121, 20.459], [0.923, 6.817, 18.792], [7.832, 2.653, 22.76], [4.329, 5.178, 22.57], [0.832, 5.17, 22.572], [7.778, 3.837, 19.024], [0.831, 2.644, 22.763], [4.328, 6.429, 24.156], [6.076, -0.111, 24.522], [2.578, 9.014, 23.047], [9.658, 6.547, 20.673], [0.829, 7.894, 22.754], [2.582, 5.136, 24.526], [6.081, 3.769, 23.051], [7.922, 6.798, 18.978], [4.368, 0.122, 20.45], [2.8, 2.723, 17.119], [6.079, 9.017, 23.053], [9.583, 3.767, 23.054], [7.865, 5.377, 20.423], [6.035, 6.522, 20.601], [9.639, 4.03, 20.8], [2.523, 2.713, 19.291], [6.1, 9.28, 20.918], [2.577, 2.326, 24.583], [8.377, 1.181, 18.291], [4.33, 2.652, 22.766], [0.943, 4.106, 18.89], [2.582, 4.029, 20.907], [4.287, 5.422, 20.46], [4.288, 4.06, 18.934], [9.578, -0.114, 24.521], [4.33, 7.9, 22.768], [0.828, -0.08, 22.569], [6.011, 4.043, 20.898], [9.496, 1.344, 20.578], [7.828, 5.179, 22.573], [9.041, 3.95, 14.143], [9.648, 7.962, 19.151], [9.58, 2.328, 24.58], [6.077, 5.138, 24.525], [2.607, 9.307, 20.959], [7.83, 1.183, 24.15], [0.84, 5.429, 20.443], [7.828, 7.9, 22.766], [2.578, -0.116, 24.519], [4.328, 1.179, 24.151], [9.697, 2.834, 19.02], [2.581, 1.276, 20.731], [4.112, 6.736, 18.825], [0.894, 9.301, 19.024], [9.059, 0.458, 15.594], [6.964, 2.431, 14.569], [7.142, 7.596, 14.483], [2.915, 1.123, 12.692], [9.609, 3.402, 16.955], [1.275, 3.764, 15.038], [3.664, -0.087, 16.671], [9.282, 8.737, 17.096], [4.352, 9.671, 14.242], [9.959, 8.371, 14.538], [2.717, 5.35, 16.692], [4.432, 1.826, 14.991], [6.302, 4.943, 15.528], [6.183, 7.398, 17.168], [10.411, 6.047, 15.738], [4.168, 1.596, 16.721], [6.633, -0.341, 16.378], [10.16, 4.282, 15.465], [8.254, -0.198, 17.028], [7.656, 9.336, 18.892], [4.316, 6.99, 15.127], [6.039, 6.69, 15.54], [4.182, 3.672, 12.783]]}, "run_times": ["melt and quench of 2 cells with the learned potential PET-MAD, 64 runs (168 atoms): 2,217 to 6,016 s each on 4 vCPUs (AMD EPYC, Intel Xeon).", "r²SCAN relaxation, 128 runs (168 atoms): 144 to 1,282 s each on 16 vCPUs (AMD EPYC, Intel Xeon).", "HSE06 single point, 4 runs (168 atoms): 447 to 1,241 s each on 16 vCPUs (AMD EPYC, Intel Xeon)."]}